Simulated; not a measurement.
{"formula": "BeGeP2", "space_group": "I-42d", "property": "lattice thermal conductivity", "of": {"temperature_K": 300}, "method": {"name": "the phonons' Boltzmann equation with three-phonon, four-phonon and isotope scattering, and wave-like tunnelling between branches, on forces from r²SCAN", "program": "The DFT code, phono3py 4.13 and FourPhonon 1.3, with our own scripts for the force constants", "known_error": "In our test of r²SCAN near 300 K on 44 crystals that are bonded in three dimensions, it lay typically 13% above single crystals' measured values and 50% above polycrystals', and one in ten was off by a factor of 2."}, "notes": ["The crystal is taken as perfectly ordered, and any mixing of its elements on one kind of site, as in a solid solution, would usually lower the conductivity, and greatly if their masses differ widely.", "The conductivity is a mean over directions, for the perfect lattice as it is at 0 K, whether or not that survives to this temperature.", "The force constants were fitted to the forces in 140 randomly displaced supercells, with Born charges found by perturbation theory with r²SCAN.", "The strongest bonds set the cubic forces' share, which says little of a loosely held atom.", "The carriers' medians are weighted by the heat that each mode carries, and that of the free path needn't be the product of the other two. These medians follow whichever modes still carry the heat, so more scattering can raise them.", "Branches are counted from the lowest at each wavevector.", "The phonons' mesh has 1,210 wavevectors, and a listed mode's share of the heat is that of all its equivalent wavevectors together. The modes nearest Γ also stand for the longer waves that the mesh misses, so their shares, and those of the lowest frequencies, depend on the mesh.", "The grains' walls are taken to scatter every phonon. The values by axis within one grain have the bulk crystal's tunnelling.", "Wavevectors q are in the reciprocal axes of the conventional cell.", "The remaining notes are on the crystal's structure and ground state.", "The gap in r²SCAN is typically 20 to 30% too narrow, by our tests."], "structure": {"cell": {"a": 5.185, "c": 10.399}, "sites": [["Be", "4a", 0, 0, 0], ["Ge", "4b", 0, 0, 0.5], ["P", "8d", 0.2245, 0.25, 0.125]], "relaxed_in": "r²SCAN", "starting_structure": "a calculated one from the Materials Project"}, "values": {"conductivity_W_per_m_K": 68, "conductivity_by_axis_W_per_m_K": {"a": 66, "b": 66, "c": 70}, "isotopically_pure_conductivity_W_per_m_K": 81, "conductivity_in_100_nm_grains_W_per_m_K": 16, "conductivity_by_axis_within_one_100_nm_grain_W_per_m_K": {"a": 16, "b": 16, "c": 16}, "frequency_below_which_heat_is_carried_in_100_nm_grains_cm-1": {"50%": 110, "90%": 282}, "percent_of_heat_by_the_lowest_three_branches_in_100_nm_grains": 62, "lattice_thermal_diffusivity_mm2_per_s": 36, "isochoric_heat_capacity_MJ_per_m3_K": 1.87, "heat_carriers": {"median_free_path_nm": 520, "median_speed_km_per_s": 3.8, "median_lifetime_ps": 130, "percent_of_heat_capacity_that_carries_half_the_heat": 0.82}, "frequency_below_which_heat_is_carried_cm-1": {"50%": 76, "90%": 136}, "percent_of_heat_by_frequency_cm-1": {"0 to 50": 31, "50 to 75": 18, "75 to 100": 28, "100 to 125": 11, "125 to 150": 3, "150 to 175": 2, "175 to 200": 0, "200 to 225": 2, "over 225": 5}, "percent_of_heat_by_branch": {"1": 38, "2": 22, "3": 29, "4": 2, "5": 1, "6": 1, "7 to 24": 6}, "modes_that_carry_the_most_heat": [{"branch": 3, "at": "q = (1/11, 0, 0)", "equivalent_wavevectors": 4, "frequency_cm-1": 40, "speed_km_per_s": 6.7, "lifetime_ps": 760, "percent_of_heat": 8.7}, {"branch": 1, "at": "q = (1/11, 0, 1/5)", "equivalent_wavevectors": 8, "frequency_cm-1": 34, "speed_km_per_s": 3.8, "lifetime_ps": 1200, "percent_of_heat": 7.7}, {"branch": 3, "at": "q = (0, 0, 1/5)", "equivalent_wavevectors": 2, "frequency_cm-1": 44, "speed_km_per_s": 6.8, "lifetime_ps": 680, "percent_of_heat": 4.5}, {"branch": 1, "at": "q = (1/11, 1/11, 0)", "equivalent_wavevectors": 4, "frequency_cm-1": 32, "speed_km_per_s": 3.7, "lifetime_ps": 1100, "percent_of_heat": 3.5}, {"branch": 3, "at": "q = (1/11, 0, 1/5)", "equivalent_wavevectors": 8, "frequency_cm-1": 63, "speed_km_per_s": 6.8, "lifetime_ps": 130, "percent_of_heat": 2.8}, {"branch": 1, "at": "q = (2/11, 1/11, 1/5)", "equivalent_wavevectors": 16, "frequency_cm-1": 59, "speed_km_per_s": 3.9, "lifetime_ps": 170, "percent_of_heat": 1.7}, {"branch": 1, "at": "q = (2/11, 1/11, 2/5)", "equivalent_wavevectors": 16, "frequency_cm-1": 68, "speed_km_per_s": 3.1, "lifetime_ps": 260, "percent_of_heat": 1.6}, {"branch": 3, "at": "q = (1/11, 1/11, 1/5)", "equivalent_wavevectors": 8, "frequency_cm-1": 79, "speed_km_per_s": 7.0, "lifetime_ps": 79, "percent_of_heat": 1.6}], "heat_capacity_weighted_anharmonic_linewidth_percent_of_frequency": 0.21, "cubic_forces_at_classical_thermal_displacements_percent_of_harmonic": 14, "four_phonon_percent_of_heat_carrying_phonons_scattering": 5, "tunnelling_percent_of_conductivity": 0}, "ground_state": {"method": "r²SCAN", "program": "dft", "energy_above_hull_meV_per_atom": 0, "magnetic_order": "none"}, "notes_on_the_results": {"notes": ["The conductivity would be 6% higher without four-phonon scattering, and 1% lower in the relaxation-time approximation.", "Our own correction for the longest sound waves, which phono3py's mesh samples poorly, gives 14% of the conductivity.", "By the fitted force constants, the lowest optical mode at Γ is 144 cm⁻¹, moving the atoms mostly perpendicular to c, with 70% of its kinetic energy on Ge and 28% on P; and the lowest mode of the waves that double the cell, at q = (1/2, 1/2, 0), is 105 cm⁻¹, with 67% of its kinetic energy on Ge and 31% on P.", "A separate calculation of its harmonic spectrum, by frozen waves, found no imaginary mode at its own wavevectors."]}, "run_times": {"this_property": ["Drawing of randomly displaced supercells: 1 s on 4 vCPUs (AMD EPYC).", "r²SCAN single point, 70 runs: from 6 s (32 atoms, 18 k-points) to 15 s (40 atoms, 16 k-points) on 16 vCPUs (AMD EPYC), summing to 10 min.", "r²SCAN single point, 74 runs: from 10 s (24 atoms, 16 k-points) to 19 s (40 atoms, 9 k-points) on 4 vCPUs (AMD EPYC), summing to 17 min.", "r²SCAN DFPT permittivity and Born charges with their ground state (8 atoms, 147 k-points, further k-points of its own for the field's response): 22 s on 4 vCPUs (Intel Xeon 6975P-C).", "phono3py and FourPhonon, phonon Boltzmann transport with three-phonon scattering and randomly sampled four-phonon processes, after a fit of force constants to given forces (8 atoms, 1,210 three-phonon q-points): 3.2 min on 16 vCPUs (AMD EPYC).", "Together these used 4.8 vCPU-hours."]}}